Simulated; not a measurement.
{"formula": "Ta3VW4", "space_group": "P4/mmm", "property": "relaxed structure and formation energy", "method": {"name": "r²SCAN", "program": "dft", "known_error": "On alloys and other crystals with few anions or none in our tests, it missed measured formation enthalpies by 0.05 eV per atom and volumes by 1.5% on average. Its competing phases and elements may have used any of our builds. Put on one zero, their energies agreed within 0.13 meV per atom in nine of ten, but about one magnetic run in fifty ended in another state."}, "notes": ["A learned potential took the relaxation's first steps, and DFT finished it. No distortion of lower symmetry was looked for, except any that an order of spins or orbitals brings, so the crystal may be unstable against one.", "The values with spin–orbit coupling rest on a further run, with no atom moved. All the others leave it out.", "The hull is built from a list of measured and predicted phases of these elements, in the same method. Most of those were relaxed by a learned potential and then loosely by DFT, which in a few left the potential's cell as it was.", "In our tests the cohesive energies of 22 transition metals missed by 0.4 eV per atom on average, and a compound carries its elements' errors in proportion.", "The states at the Fermi level are averaged over about 0.1 eV.", "A label such as Ta1 counts that element's sites, in the structure's order.", "The formation energy is relative to bcc Ta, bcc V and bcc W.", "Our list of phases has no other structure of this formula, so none was compared."], "structure": {"cell": {"a": 3.19, "c": 12.759}, "sites": [["Ta", "1a", 0, 0, 0], ["Ta", "2g", 0, 0, 0.2547], ["V", "1b", 0, 0, 0.5], ["W", "2h", 0.5, 0.5, 0.128], ["W", "2h", 0.5, 0.5, 0.3833]], "relaxed_in": "r²SCAN", "before_relaxation": {"source": "a calculated one from the Alexandria database", "space_group": "P4/mmm", "cell": {"a": 3.21, "c": 12.797}, "sites": [["Ta", "1a", 0, 0, 0], ["Ta", "2g", 0, 0, 0.2548], ["V", "1b", 0, 0, 0.5], ["W", "2h", 0.5, 0.5, 0.128], ["W", "2h", 0.5, 0.5, 0.3832]]}}, "values": {"formation_energy_eV_per_atom": -0.072, "energy_above_hull_meV_per_atom": 59, "cohesive_energy_eV_per_atom": 7.62, "band_gap_eV": 0.0, "states_at_fermi_level_per_eV_per_atom": 0.78, "unenhanced_sommerfeld_coefficient_mJ_per_K2_per_mol_of_atoms": 1.84, "density_g_per_cm3": 16.99, "volume_Å3_per_atom": 16.23, "magnetic_order": "none", "formation_energy_with_spin_orbit_eV_per_atom": -0.067, "band_gap_with_spin_orbit_eV": 0.0, "states_at_fermi_level_with_spin_orbit_per_eV_per_atom": 0.8, "dimensions_of_bonding": 3, "is_polar": false, "nearest_neighbours_Å": {"V–W": 2.7, "Ta–W": 2.78}, "neighbours": {"Ta1": "8 W at 2.78 Å and 6 Ta (4 at 3.19 and 2 at 3.25 Å)", "Ta2": "8 W (4 at 2.78 and 4 at 2.79 Å), 1 V at 3.13 Å and 5 Ta (4 at 3.19 and 1 at 3.25 Å)", "V": "8 W at 2.70 Å, 2 Ta at 3.13 Å and 4 V at 3.19 Å", "W1": "8 Ta at 2.78 Å and 6 W (4 at 3.19, 1 at 3.26 and 1 at 3.27 Å)", "W2": "4 V at 2.70 Å, 4 Ta at 2.79 Å and 6 W (1 at 2.98, 4 at 3.19 and 1 at 3.26 Å)"}, "lowest_mixture_of_other_formulas": [{"formula": "Ta2W3", "space_group": "I4/mmm", "share_of_atoms": 0.625, "formation_energy_eV_per_atom": -0.117, "structure_is_from": "our own calculations"}, {"formula": "Ta2V3W", "space_group": "R-3m", "share_of_atoms": 0.25, "formation_energy_eV_per_atom": -0.171, "structure_is_from": "Alexandria"}, {"formula": "TaW2", "space_group": "I4/mmm", "share_of_atoms": 0.125, "formation_energy_eV_per_atom": -0.119, "structure_is_from": "OQMD"}], "energy_above_that_mixture_meV_per_atom": 59}, "notes_on_the_results": {"notes": ["No lower state came from starting with parallel or opposed spins."]}, "run_times": {"relaxation_and_ground_state": ["The learned potential PET-OMat, first guess at the structure, which DFT may not use (8 atoms): 7 s on 4 vCPUs (Intel Xeon).", "r²SCAN single point, 18 runs: from 11 s (8 atoms, 64 k-points, spin-polarised) to 23 s (16 atoms, 128 k-points, spin-polarised, light settings) on 4 vCPUs (AMD EPYC), summing to 4.6 min.", "r²SCAN single point (16 atoms, 128 k-points, spin-polarised, light settings): 15 s on 16 vCPUs (AMD EPYC).", "r²SCAN relaxation (8 atoms, 256 k-points, 5 steps): 14 s on 4 vCPUs (AMD EPYC).", "r²SCAN relaxation (8 atoms, 676 k-points, 4 steps): 10 s on 16 vCPUs (AMD EPYC).", "r²SCAN single point with band energies (8 atoms, 324 k-points, bands at 198 k-points): 7 s on 16 vCPUs (AMD EPYC).", "r²SCAN single point with density of states (8 atoms, 243 k-points, 1,944-point k-mesh for the density of states): 15 s on 4 vCPUs (AMD EPYC).", "r²SCAN+SOC single point with density of states (8 atoms, 243 k-points, 1,944-point k-mesh for the density of states): 23 s on 16 vCPUs (AMD EPYC).", "Together these used 36 vCPU-minutes."]}}